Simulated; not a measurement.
{"formula": "Mg2ScSbO6", "space_group": "R3", "property": "spontaneous polarisation and its reversal", "method": {"name": "r²SCAN, by the Berry phase along a path from a relaxed non-polar structure, at 0 K", "program": "The DFT code, with our own scripts for that structure, the path, the branch and the barrier", "known_error": "In our tests on 22 ferroelectric phases, the polarisation at 0 K was typically 28% from the one measured at finite temperature and usually too high, by half or more in all five with barriers under 5 meV per atom. At worst it was 6.6 times the measured one in SrBi₂Ta₂O₉ and 3.5 times in Sn₂P₂S₆, or 1.9 and 2.3 times other published values, which we took up only after seeing those misses. No measurement tests the barrier or the field."}, "notes": ["The polarisation is the change from the reference, a non-polar structure halfway to the reversed crystal, on the one branch that the Berry phase follows over 7 points of a path from there to the crystal, which are interpolated and not relaxed. It is the charge that this route carries, and one that moves other atoms, or turns whole molecules, can give another size or the opposite sign.", "The reference was relaxed with its symmetry held, and is given with its own axes, origin and order of sites.", "The shifts of the crystal's sites run from the reference to the crystal, and are measured from the mean of the O atoms.", "The ideal field comes from the path's steepest slope of the energy against the polarisation, with the whole crystal turning over at once. Real crystals switch at far lower fields, by moving the walls between domains, if they don't break down first.", "Of four far references that were found, DFT was given only the two that a learned potential, PET-OMat, chose after relaxing each itself. No value here is the potential's.", "References were sought only in the crystal's primitive cell. An antipolar order that needs a larger cell wasn't tried, and could lie far lower, even below the crystal.", "The values leave out spin–orbit coupling.", "The remaining notes are on the crystal's structure and ground state.", "The gap in r²SCAN is typically 20 to 30% too narrow, by our tests."], "caution": "Some of these results are doubtful; see the notes after them.", "values": {"spontaneous_polarisation_μC_per_cm2": 72.8, "switching_barrier_upper_bound_meV_per_atom": 88.8, "polar_well_depth_upper_bound_meV_per_atom": 44.4, "ideal_switching_field_upper_bound_MV_per_cm": 62.1, "its_components_along_the_axes_μC_per_cm2": {"c": 72.8}, "quanta_between_branches_μC_per_cm2": {"c": 205}, "shifts_along_the_polarisation_Å": {"Mg1": 1.46, "Mg2": 0.18, "Sc": 0.29, "Sb": 0.18, "O1": -0.1, "O2": 0.1}, "reference_band_gap_eV": 4.61, "reference_energy_above_the_crystal_meV_per_atom": 44.4, "reference_structure": {"space_group": "R-3", "cell": {"a": 5.273, "c": 14.001}, "sites": [["Mg", "6c", 0, 0, 0.2932], ["Sc", "3a", 0, 0, 0], ["Sb", "3b", 0, 0, 0.5], ["O", "18f", 0.0183, 0.3043, 0.5882]]}}, "structure": {"cell": {"a": 5.205, "c": 14.033}, "sites": [["Mg", "3a", 0, 0, 0], ["Mg", "3a", 0, 0, 0.4952], ["Sc", "3a", 0, 0, 0.2098], ["Sb", "3a", 0, 0, 0.7025], ["O", "9b", 0.0339, 0.3464, 0.7706], ["O", "9b", 0.041, 0.6709, 0.275]], "relaxed_in": "r²SCAN", "starting_structure": "a calculated one from the Alexandria database"}, "ground_state": {"method": "r²SCAN", "program": "dft", "energy_above_hull_meV_per_atom": 0, "magnetic_order": "none"}, "notes_on_the_results": {"notes": ["Those differ slightly, which adds to the error of any difference between the runs, and can by itself fail a check.", "The path has a hump, 48% of the way from the crystal to the reference. It may be far smaller or absent on a better path, and another route could be easier. Without the hump, the barrier would be the reference's own height.", "The path has a gap at every point that was calculated.", "Another reference, in space group R32, lies 364 meV per atom above the crystal. Its unrelaxed path's barrier is 364 meV per atom. By that route the polarisation would be 132 μC/cm² along −c, since other atoms end in other places, and so more or less charge is carried across the crystal.", "The search went on to far references, which take a large shear, or a shift of over 1.2 Å for some atom or 0.56 Å as a root mean square. Their paths' values are printed only for comparison, since a real crystal may well not switch by so long a route.", "A far one, in space group R32, lies 314 meV per atom above the crystal. Its unrelaxed path's barrier is 599 meV per atom, and it carries 72.8 μC/cm².", "A far one, in space group C2/m, lies 374 meV per atom above the crystal. Its unrelaxed path's barrier is 853 meV per atom, and it carries 4.5 μC/cm²."]}, "run_times": {"this_property": ["r²SCAN relaxation, 4 runs (10 atoms): from 8 s (108 k-points, 2 steps) to 18 s (108 k-points, 11 steps) on 4 vCPUs (AMD EPYC), summing to 52 s.", "r²SCAN relaxation, 3 runs (10 atoms): from 9 s (80 k-points, 5 steps) to 12 s (392 k-points, 2 steps) on 16 vCPUs (AMD EPYC), summing to 33 s.", "r²SCAN single point, 3 runs (10 atoms, 7×7×7 k-mesh): 9 to 11 s each on 4 vCPUs (AMD EPYC), summing to 30 s.", "r²SCAN single point with band energies, 8 runs (10 atoms): from 6 s (108 k-points, bands at 3 k-points) to 11 s (108 k-points, bands at 66 k-points) on 4 vCPUs (AMD EPYC), summing to 66 s.", "r²SCAN single point with band energies (10 atoms, 80 k-points, bands at 259 k-points): 9 s on 16 vCPUs (AMD EPYC).", "r²SCAN single point with Berry-phase polarisation, 31 runs (10 atoms): from 6 s (5×5×5 k-mesh) to 26 s (9×9×9 k-mesh) on 4 vCPUs (AMD EPYC), summing to 6.4 min.", "The learned potential PET-OMat, screening of polarisation-switching paths (10 atoms, 4 paths): 22 s on 4 vCPUs (AMD EPYC).", "r²SCAN single point with Berry-phase polarisation (10 atoms, 5×5×5 k-mesh): 18 s on 4 vCPUs (AMD EPYC).", "Together these used 49 vCPU-minutes."]}}